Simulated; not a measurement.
{"formula": "Pd2Ge", "space_group": "P-62m", "property": "thermal expansion", "method": {"name": "the quasi-harmonic approximation to first order (Grüneisen's relation), by finite displacements in r²SCAN", "program": "The DFT code for the forces and stresses, with our own scripts for the phonons and their sums", "known_error": "In our test of r²SCAN on 24 metals, mostly elements, the mean coefficient near 300 K was typically 10% from the measured one, and nine in ten were within 27%, while along an axis r²SCAN and PBEsol differed by up to 7 × 10⁻⁶/K in seven metals, and by 17 in a layered one."}, "notes": ["The phonons are frozen waves at 2 special wavevectors, in supercells of up to 54 atoms, with the crystal pulled and pushed by up to 0.8%.", "The modes and the stiffness are kept as at 0 K, so above 300 K a real crystal's coefficient usually rises further than these do.", "The full quasi-harmonic approximation, which lets the crystal soften as it swells, is no surer than the first order. Here the full approximation takes each frequency as a straight line in the strain. In our test on seven cubic crystals, a fifth to a third of its rise over the first-order value came from that simplification.", "In our test, a finer set of wavevectors typically moved the Grüneisen parameter of a group of modes by under 0.1, but by up to 0.4, and its mean frequency by up to 6%.", "The listed modes are at the volume of 0 K, and their Grüneisen parameters are for pressure from all sides. A single mode's is less sure than a group's, above all at a low frequency.", "In a metal the axes are much less sure than their mean.", "Left out are defects, melting and other changes of phase, and any anharmonicity beyond the modes' shift with strain.", "A mean coefficient is over the directions, and at one temperature unless a range is named. The bulk moduli are Reuss's bound. Those at 0 and 300 K are the static lattice's at those temperatures' volumes, so they have only the softening that comes from swelling. The modes are grouped by frequency, and their Grüneisen parameters are weighted by heat capacity. Those, the thermal pressures and any compliances are at the volume of 0 K with zero-point motion, and the mean coefficient is the thermal pressure over three times the modulus there.", "Wavevectors q are in the reciprocal axes of the conventional cell."], "caution": "Some of these results are doubtful; see the notes after them.", "values": {"mean_linear_expansion_at_300_K_1e-6_per_K": 14.3, "expansion_by_axis_at_300_K_1e-6_per_K": {"a": 17.2, "b": 17.2, "c": 8.6}, "thermal_pressure_by_axis_at_300_K_MPa_per_K": {"a": 7.6, "b": 7.6, "c": 6.6}, "compliances_at_0_K_per_TPa": {"S11 + S12": 10.1, "S13": -9.1, "S33": 22.3}, "mean_linear_expansion_by_temperature_1e-6_per_K": {"100 K": 11.1, "200 K": 13.7, "300 K": 14.3, "400 K": 14.6, "500 K": 14.7, "700 K": 14.8, "1000 K": 14.9, "1300 K": null}, "mean_linear_expansion_from_300_to_1000_K_1e-6_per_K": 14.8, "fully_quasi_harmonic_expansion_at_300_K_1e-6_per_K": 16.6, "electrons_part_of_expansion_1e-6_per_K": 0.1, "mean_gruneisen_parameter_at_300_K": 2.63, "mean_frequency_by_third_of_the_modes_cm-1": {"lowest": 72, "middle": 131, "highest": 211}, "gruneisen_parameter_by_third_of_the_modes": {"lowest": 3.2, "middle": 2.6, "highest": 2.1}, "part_of_mean_expansion_by_third_of_the_modes_1e-6_per_K": {"lowest": 6.0, "middle": 4.7, "highest": 3.6}, "thermal_pressure_at_300_K_MPa_per_K": 6.9, "zero_point_swelling_percent_of_volume": 0.4, "volume_at_300_K_Å3_per_atom": 15.26, "density_at_300_K_g_per_cm3": 10.36, "static_bulk_modulus_GPa": 166, "bulk_modulus_at_0_K_GPa": 162, "bulk_modulus_at_300_K_GPa": 151, "heat_capacity_at_constant_pressure_at_300_K_J_per_K_mol_atoms": 24.9, "specific_heat_at_300_K_J_per_g_K": 0.261, "electrons_part_of_heat_capacity_J_per_K_mol_atoms": 0.2, "calculated_wavevectors": [{"at": "M", "percent_of_zone": 33.3, "modes_as_cm-1_and_gruneisen_parameter": [[41, 7.6], [50, 3.6], [65, 4.2], [66, 3.4], [67, 2.8], [77, 3.6], [80, 4.6], [81, 3.9], [97, 3.9], [107, 2.3], [108, 3.0], [112, 2.2], [133, 2.5], [139, 2.0], [141, 2.4], [141, 2.4], [148, 2.4], [157, 2.5], [161, 2.3], [166, 1.9], [214, 2.0], [218, 2.3], [223, 1.87], [228, 2.32], [230, 1.71], [231, 2.12], [235, 1.81]]}, {"at": "q = (1/2, 0, 1/3)", "percent_of_zone": 66.7, "modes_as_cm-1_and_gruneisen_parameter": [[31, 3.5], [46, 1.6], [60, 1.7], [65, 5.6], [82, 3.1], [86, 2.5], [91, 2.3], [99, 2.0], [101, 2.0], [105, 2.9], [112, 2.7], [115, 3.1], [125, 2.6], [130, 2.0], [131, 2.7], [147, 2.6], [153, 2.9], [160, 2.4], [161, 2.2], [181, 2.31], [210, 2.25], [212, 2.38], [216, 1.97], [219, 1.97], [219, 1.8], [220, 1.86], [258, 2.17]]}]}, "measured": ["Measured: density 10.69 g/cm³ (Fe2P type, X-ray density)."], "structure": {"cell": {"a": 6.671, "c": 3.514}, "sites": [["Pd", "3f", 0.3931, 0, 0], ["Pd", "3g", 0.733, 0, 0.5], ["Ge", "1a", 0, 0, 0], ["Ge", "2d", "1/3", "2/3", 0.5]], "relaxed_in": "r²SCAN", "starting_structure": "a calculated one from the Materials Project"}, "ground_state": {"method": "r²SCAN", "program": "dft", "energy_above_hull_meV_per_atom": 0, "magnetic_order": "none"}, "notes_on_the_results": {"notes": ["The wavevectors were chosen by the learned potentials PET-OMAD and PET-MAD, which give 10.1 and 15.6 × 10⁻⁶/K for the mean coefficient at 300 K, on structures that the potentials relaxed and DFT didn't. To judge by them, this set may miss the mean coefficient by 0.4 × 10⁻⁶/K, and an axis by 2.6.", "By 1300 K its length along an axis has changed by over 1.7%, beyond which this first-order theory isn't trusted. At face value, and if the crystal stays solid, its mean coefficient is 15.0 × 10⁻⁶/K at 1300 K, which isn't counted as a result.", "No mode at these wavevectors has a negative Grüneisen parameter.", "In DFT the crystal has no imaginary mode at the wavevectors that were calculated for these numbers, near the volume that zero-point motion gives it. The electrons are smeared by 0.25 eV, which can hide an instability that comes from states near the Fermi level. The crystal is stable throughout the zone in the learned potentials PET-OMAD, PET-MAD and PET-OMat, on structures that the potentials relaxed and DFT didn't.", "A separate calculation of its harmonic spectrum, by frozen waves, found no imaginary mode at its own wavevectors.", "The remaining notes are on the crystal's structure and ground state.", "Learned potentials relaxed some other structures of this formula and put them higher, and DFT didn't calculate them, so one may still be lower."]}, "run_times": {"this_property": ["The learned potential PET-OMAD, relaxation, and quasi-harmonic phonons in supercells (9-atom unit cell): 92 s on 4 vCPUs (AMD EPYC).", "The learned potential PET-MAD, relaxation, and quasi-harmonic phonons in supercells (9-atom unit cell): 1.8 min on 4 vCPUs (AMD EPYC).", "The learned potential PET-OMat, relaxation, and quasi-harmonic phonons in supercells (9-atom unit cell): 90 s on 4 vCPUs (AMD EPYC).", "r²SCAN single point, 14 runs (9 atoms, 588 k-points): 23 to 32 s each on 4 vCPUs (AMD EPYC), summing to 6.7 min.", "r²SCAN single point, 68 runs: from 16 s (18 atoms, 112 k-points) to 1.7 min (54 atoms, 40 k-points) on 16 vCPUs (AMD EPYC), summing to 58 min.", "Together these used 16 vCPU-hours."]}}